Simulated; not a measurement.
{"formula": "TlSr2YCu2O7", "space_group": "P4/mmm", "property": "band gap", "method": {"name": "HSE06, without phonons or spin–orbit coupling, but for the values that name the coupling", "program": "dft", "known_error": "In our tests on nine magnetic oxides of copper, HSE06's gap was always wider than the measured one, by 1.4 eV on average."}, "notes": ["Whether the gap is direct is judged in the zone of the magnetic cell, which is twice as large as the crystal's primitive cell and folds its bands.", "That is with the moments along c, and is only an estimate, since a magnet's band edges may be other states in the two methods.", "The remaining notes are on the crystal's structure and ground state.", "r²SCAN can choose the wrong magnetic order, or give one to a crystal that really has none."], "structure": {"cell": {"a": 3.79, "c": 11.993}, "sites": [["Tl", "1a", 0, 0, 0], ["Sr", "2h", 0.5, 0.5, 0.2075], ["Y", "1d", 0.5, 0.5, 0.5], ["Cu", "2g", 0, 0, 0.3639], ["O", "1c", 0.5, 0.5, 0], ["O", "2g", 0, 0, 0.1735], ["O", "4i", 0, 0.5, 0.3792]], "relaxed_in": "r²SCAN", "starting_structure": "a calculated one from the Materials Project"}, "values": {"band_gap_eV": 2.18, "gap_type": "indirect", "least_direct_gap_eV": 3.0, "band_gap_with_spin_orbit_eV": 2.15, "sizes_of_the_largest_moments_within_atomic_spheres_μB": {"Cu": 0.67}}, "ground_state": {"method": "r²SCAN", "program": "dft", "energy_above_hull_meV_per_atom": 0, "band_gap_eV": 0.46, "band_gap_with_spin_orbit_eV": 0.44, "magnetic_order": "antiferromagnetic"}, "notes_on_the_results": {"notes": ["The gap with spin–orbit coupling is HSE06's, less the 0.03 eV that the coupling takes from the gap in r²SCAN on this structure."]}, "run_times": {"this_property": ["HSE06 single point with band energies (26 atoms, 18 k-points, bands at 4 k-points, spin-polarised): 53 s on 16 vCPUs (AMD EPYC)."]}}